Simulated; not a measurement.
{"formula": "SrLa2F8", "space_group": "Cm", "property": "large polarons", "method": {"name": "r²SCAN, by Fröhlich's model and Feynman's solution of it, from the band masses, the Born charges and the vibrations at Γ", "program": "dft", "known_error": "In our tests on six simple semiconductors and halides, the electrons' coupling lay within 20% of the value that follows from measurements in five (listed by Devreese, arXiv:cond-mat/0004497) and was half of it in CuCl (whose measured phonon we took from memory), and holes, edges of d or f bands and compounds of Pb, Bi or Po weren't tested."}, "notes": ["Masses are in electron masses, at the polar phonons' energy from each band edge, and α is the Fröhlich coupling. The model leaves out short-range forces, which can trap a carrier whatever its α.", "Here k is in the reciprocal vectors of the cell that is given.", "The remaining notes are on the crystal's structure and ground state.", "The gap of a halide in r²SCAN is typically 25 to 35% too narrow, by our tests."], "caution": "Some of these results are doubtful; see the notes after them.", "values": {"electron_frohlich_coupling": null, "electron_polaron_binding_meV": null, "electron_polaron_mass_m_e": null, "hole_frohlich_coupling": 9.69, "hole_polaron_binding_meV": null, "hole_polaron_mass_m_e": null, "mean_longitudinal_polar_phonon_meV": 48}, "structure": {"cell": {"a": 7.289, "b": 10.835, "c": 4.458, "beta": 105.52}, "sites": [["Sr", "2a", 0, 0, 0], ["La", "4b", 0.0111, 0.3204, 0.3853], ["F", "2a", 0.3737, 0, 0.0828], ["F", "2a", 0.6507, 0, 0.6872], ["F", "4b", -0.0016, 0.2322, 0.8763], ["F", "4b", 0.1976, 0.1337, 0.4412], ["F", "4b", 0.3141, 0.3656, 0.2851]], "relaxed_in": "r²SCAN", "starting_structure": "a calculated one from the Alexandria database"}, "ground_state": {"method": "r²SCAN", "program": "dft", "energy_above_hull_meV_per_atom": 72, "magnetic_order": "none"}, "notes_on_the_results": {"notes": ["ε∞ is 2.45 and ε₀ is 10.1, and 1/ε∞ − 1/ε₀, as a mean over directions, is 0.309. The longitudinal polar modes that screen most lie between 30 and 56 meV.", "Electrons, at the zone-boundary point k = (0, 1, 0): by our interpolation, one of their bands is flat, or curves the other way, in some direction, so no mass is given, and the model isn't applied.", "Holes, at a point near k = (0, 0.56, 0): the conductivity mass is 2.3, and α uses ⟨√m⟩² = 3.4. Summed over the polar modes, α is 9.69, and with a mean phonon of 48 meV the length √(ħ/2mω) is 4.8 Å. The polaron is bound by 617 meV, and its mass is 550. With the band's anisotropy, the coupling adds to the polaron's mass, to first order, as α = 14.77 would in a round band. By direction and band, the masses run from about 0.88 to 47 or more, so one mass stands for them only roughly. The polaron's binding and mass count as no value, since so strongly coupled a carrier may well trap itself and hop, which a large polaron's model doesn't describe. Another valley at a point near k = (0.29, 0, 0.42), 0.07 eV further from the gap, is left out.", "Each band within 0.12 eV of an edge is calculated out to 0.4 Å⁻¹ from it, and interpolated smoothly between the calculated directions. The conductivity mass is from the carriers' mean squared speed in those bands, by Boltzmann's weights. Their kT is set to two fifths of the phonons' energy, so that a parabolic band's current would be carried at that energy.", "For the coupling and the range of masses, a band is taken as a parabola in each direction, which understates α and the polaron's mass where it flattens further out. Where it doesn't reach the phonons' energy, the parabola is fitted where it comes nearest to that, and is rough. In the coupling, a split-off band counts by its Boltzmann factor at 300 K, or is left out if it's over 0.04 eV away and flat in some direction. A polaron's mass is the conductivity mass times the factor that Feynman's whole solution gives for the ellipsoid that best fits its band.", "The stiffness against its softest strain is too small, or too uncertain, to tell whether the structure is mechanically stable."]}, "run_times": {"this_property": ["r²SCAN DFPT Γ-point phonons, permittivity and Born charges with their ground state (11 atoms, 75 k-points, further k-points of its own for the field's response): 42 s on 16 vCPUs (Intel Xeon).", "r²SCAN single point with band energies, 2 runs (11 atoms, 75 k-points): 18 s (bands at 105 k-points) and 22 s (bands at 197 k-points) on 16 vCPUs (Intel Xeon).", "r²SCAN single point with band energies, 6 runs (11 atoms, 75 k-points): from 7 s (bands at 5 k-points) to 10 s (bands at 30 k-points) on 4 vCPUs (Intel Xeon), summing to 51 s.", "r²SCAN single point with band energies, 12 runs (11 atoms, 75 k-points): from 7 s to 32 s (both of those: bands at 15 k-points) on 4 vCPUs (Intel Xeon), summing to 3.8 min.", "Together these used 40 vCPU-minutes."]}}